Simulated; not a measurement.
{"formula": "C6H12N2S2", "space_group": "P2_1/c", "property": "relaxed structure and formation energy", "method": {"name": "r²SCAN+rVV10", "program": "dft", "known_error": "On molecular and organic crystals with hydrogen in our tests, none with a Hubbard U, it put 14 formation energies 0.1 eV per atom below their measured enthalpies, and made volumes 5% too small, on average. Its competing phases and elements may have used any of our builds. Put on one zero, their energies agreed within 0.13 meV per atom in nine of ten, but about one magnetic run in fifty ended in another state."}, "notes": ["The hull is built from a list of measured and predicted phases of these elements, in the same method. Most of those were relaxed by a learned potential and then loosely by DFT, which in a few left the potential's cell as it was.", "The formation energy leaves out zero-point energy, which matters with so much hydrogen, and in our tests those of compounds rich in N–H bonds lay 0.06 to 0.19 eV per atom below their measured enthalpies.", "The cohesive energy is relative to free atoms, and not to free molecules.", "An organic compound can lie far above the hull and still keep, since its bonds change only over high barriers.", "The groups are judged by their atoms' distances, and leave out bonds to metals.", "A label such as C1 counts that element's sites, in the structure's order.", "The formation energy is relative to graphite, H₂ molecules, N₂ molecules and orthorhombic S₈.", "In a crystal of molecules, the gap in r²SCAN+rVV10 was typically 35 to 45% narrower than by G₀W₀ in our tests."], "values": {"formation_energy_eV_per_atom": -0.104, "energy_above_hull_meV_per_atom": 147, "cohesive_energy_eV_per_atom": 4.2, "band_gap_eV": 4.16, "gap_is_direct": false, "least_direct_gap_eV": 4.22, "density_g_per_cm3": 1.5, "volume_Å3_per_atom": 8.88, "magnetic_order": "none", "covalent_groups_of_non_metals_per_formula_unit": {"C6H12N2S2": 1}, "dimensions_of_bonding": 0, "is_polar": false, "nearest_neighbours_Å": {"H–N": 1.02, "C–H": 1.09, "C–S": 1.82}, "neighbours": {"C1": "1 H at 1.09 Å, 1 N at 1.44 Å, 1 C at 1.52 Å (N–C–C 113°) and 1 S at 1.89 Å", "C2": "2 H at 1.09 Å (109° apart), 1 N at 1.46 Å and 1 C at 1.53 Å (N–C–C 108°)", "C3": "2 H at 1.09 Å (109° apart), 1 C at 1.53 Å and 1 S at 1.82 Å (C–C–S 104°)", "H1, H3, H4, H5 and H6": "1 C at 1.09 Å", "H2": "1 N at 1.02 Å, facing 1 N at 2.13 Å (N–H···N 152°)", "N": "1 H at 1.02 Å and 2 C at 1.44 and 1.46 Å (C–N–C 110°)", "S": "2 C at 1.82 and 1.89 Å (92° apart)"}, "lowest_mixture_of_other_formulas": [{"formula": "(NH4)2S", "space_group": "Fm-3m", "share_of_atoms": 0.375, "formation_energy_eV_per_atom": -0.377, "structure_is_from": "OQMD"}, {"formula": "CH4", "space_group": "I-43m", "share_of_atoms": 0.227, "formation_energy_eV_per_atom": -0.258, "structure_is_from": "the Materials Project"}, {"formula": "C", "share_of_atoms": 0.227}, {"formula": "(NH4)2S5", "space_group": "P2_1/c", "share_of_atoms": 0.171, "formation_energy_eV_per_atom": -0.3, "structure_is_from": "the Materials Project"}], "energy_above_that_mixture_meV_per_atom": 147}, "measured": ["Measured at an unlisted temperature: a = 9.493 Å, b = 5.007 Å, c = 10.278 Å and β = 122.10° (López et al., Acta Crystallographica E, 2006; COD 2207962). The relaxed volume is 5.6% smaller. In the measured cell, the relaxed fractional coordinates put every atom but H within 0.10 Å of its measured place, and every H within 0.25 Å. A measured place of H is often rough, above all where it was found with X-rays, which hardly see H and put it too near the atom that it is bonded to.", "Measured: volume 9.41 Å³/atom (293 K, diffraction)."], "structure": {"cell": {"a": 9.479, "b": 4.847, "c": 10.156, "beta": 123.11}, "sites": [["C", "4e", 0.0391, 0.1056, 0.0662], ["C", "4e", 0.2405, 0.6196, 0.8036], ["C", "4e", 0.3609, 0.09, 0.3035], ["H", "4e", 0.0422, 0.7128, 0.9695], ["H", "4e", 0.0599, 0.1571, 0.2724], ["H", "4e", 0.2433, 0.6889, 0.248], ["H", "4e", 0.2728, 0.6673, 0.9221], ["H", "4e", 0.3859, 0.2617, 0.3834], ["H", "4e", 0.48, -0.0019, 0.3333], ["N", "4e", 0.071, 0.5016, 0.712], ["S", "4e", 0.2488, 0.2096, 0.1013]], "relaxed_in": "r²SCAN+rVV10", "before_relaxation": {"source": "a measured one from the Crystallography Open Database", "space_group": "P2_1/c", "cell": {"a": 9.493, "b": 5.007, "c": 10.278, "beta": 122.1}, "sites": [["C", "4e", 0.0398, 0.1007, 0.0652], ["C", "4e", 0.2435, 0.6155, 0.7986], ["C", "4e", 0.3578, 0.0918, 0.2931], ["H", "4e", 0.042, 0.733, 0.968], ["H", "4e", 0.063, 0.116, 0.263], ["H", "4e", 0.245, 0.719, 0.248], ["H", "4e", 0.272, 0.652, 0.899], ["H", "4e", 0.374, 0.248, 0.36], ["H", "4e", 0.462, 0.02, 0.319], ["N", "4e", 0.073, 0.5133, 0.7091], ["S", "4e", 0.2443, 0.2033, 0.095]]}}, "notes_on_the_results": {"notes": ["DFT reaches this structure both by itself and after a learned potential has taken the relaxation's first steps. No distortion of lower symmetry was looked for, except any that an order of spins or orbitals brings, so the crystal may be unstable against one.", "Its volume ends 6% smaller than in the measured structure from which it began. The calculation leaves out thermal and zero-point expansion.", "The strongest bonds, judged by their lengths, form separate C₆H₁₂N₂S₂ groups, and the shortest contact between those is H–N at 2.13 Å. Between atoms other than H it is N–N at 3.07 Å.", "Another structure of this formula, in space group C2/c, made of separate C₆H₁₀N₂ and SH groups, lies 16 meV per atom below the crystal. That structure has a formation energy of −0.120 eV per atom and 9.9 Å³ per atom, and is listed with 44 atoms in its primitive cell. On its own mesh of k-points, that structure's gap is 3.2 eV in r²SCAN+rVV10.", "The relaxed crystal is itself among the listed phases, and the Materials Project or the COD lists a sample in its space group.", "No moments survive from a start with parallel spins.", "The band gap is indirect, from Γ to a point near k = (0.26, 0, −0.45). At their nearest, the two edges' k-points lie 0.28 Å⁻¹ apart. The least direct gap lies at a point near k = (0.06, 0, −0.11). Here k is in the reciprocal axes of the conventional cell."]}, "run_times": {"relaxation_and_ground_state": ["The learned potential PET-MAD, first guess at the structure, which DFT may not use (44 atoms): 19 s on 4 vCPUs (AMD EPYC).", "r²SCAN+rVV10 single point, 2 runs (44 atoms, 24 k-points, spin-polarised): 9 s each on 16 vCPUs (AMD EPYC).", "r²SCAN+rVV10 relaxation, 4 runs (44 atoms): from 11 s (16 k-points, 8 steps) to 19 s (24 k-points, 12 steps) on 16 vCPUs (AMD EPYC), summing to 57 s.", "r²SCAN+rVV10 single point with band energies, 3 runs (44 atoms, 32 k-points): from 5 s (bands at 15 k-points) to 12 s (bands at 69 k-points) on 16 vCPUs (AMD EPYC), summing to 23 s.", "Together these used 27 vCPU-minutes."]}}